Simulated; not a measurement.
{"material": "amorphous Ge₂₉Se₇₁", "family": "infrared chalcogenide glasses", "design": {"base": "Se", "second": "Ge", "second_percent": 29, "third": null, "third_percent": 0, "fourth": null, "fourth_percent": 0}, "nominal_atomic_percent": {"Ge": 29.0, "Se": 71.0}, "method": "One cell of this glass, which learned potentials quenched from the melt and DFT then relaxed. One cell's values scatter about the glass's. The melts were cooled under a load, which was chosen to bring six trial glasses near their measured densities. So fast a quench leaves more disorder than a real glass has, and the composition may really crystallise or unmix. VASP then calculated the cells in r²SCAN+rVV10 at one k-point, without spin. A learned potential proposes how the ions follow a strain or a field, and directions in which it slides are pinned. That can leave one cell's modulus a fifth too high. The moduli are Voigt's averages, an upper bound. Neighbours are counted within 0.4 Å of the sum of their covalent radii but not across four-membered rings, and their means are over the atoms. The mean bond length averages each kind of bond's median. The formation energy is from the elements' crystals and molecules, with no correction. The electrons' responses are plain r²SCAN's. The spectrum is of independent electrons on a finer mesh, with the empty bands raised by HSE06's shift. Tauc's line is fitted where α is 100,000 to 400,000 per cm. The index is at 1550 nm, from that spectrum alone. The index leaves out the defects' absorption, below the Tauc gap or under 0.25 eV in r²SCAN. A nearly gapless cell's index can be a fifth from the others'.", "check_against_measurements": {"summary": "Against measurements on chalcogenide films and glasses, this method's mean error, and its root-mean-square error in a change, were: density 3% low and 4% (32 cases, and 1 with no value); Young's modulus 14% low and 20% (32 cases); index 7% high and 11% (18 cases); dielectric constant κ 4% high and 24% (8 cases, and 2 with no value); Tauc gap 22% low and 29% (27 cases). Over amorphous materials of all sorts, they were 1% high and 2% for 50 bond lengths, and 1% high and 13% for 53 coordination numbers. Between like materials the Tauc gap did no better than predicting no change. There were too few cases to judge dielectric constant κ. No formation energy or thermal conductivity was compared.", "properties": {"density": {"bar": "met", "least_change_taken_as_resolved": "10%"}, "Young's modulus": {"bar": "missed, with an error in a change of 20%, against a bar of 13% and 44% for predicting no change", "least_change_taken_as_resolved": "22%"}, "refractive index": {"bar": "missed, with an error in a change of 11%, against a bar of 3.5% and 22% for predicting no change", "least_change_taken_as_resolved": "13%"}, "mean bond length": {"bar": "missed, with an error in a change of 2.7% among films, against a bar of 2% and 22% for predicting no change", "least_change_taken_as_resolved": "4%"}, "mean coordination number": {"bar": "missed, with an error in a change of 13% (15% among films), against a bar of 10% and 69% for predicting no change", "least_change_taken_as_resolved": "17%"}}, "failed": {"Tauc gap, between like materials": "an error in a change of 29%, against a bar of 9% and 24% for predicting no change"}}, "atoms_in_the_cell": {"Ge": 29, "Se": 71}, "density_g_per_cm3": 4.171, "youngs_modulus_gpa": 15.417, "mean_coordination": 2.58, "mean_bond_length_angstrom": 2.379, "formation_energy_ev_per_atom": -0.179, "static_dielectric_constant": 7.745, "refractive_index": 2.429, "tauc_gap_ev": 1.816, "bulk_modulus_gpa": 11.066, "shear_modulus_gpa": 6.08, "electronic_dielectric_constant": 5.846, "hse06_gap_between_levels_at_gamma_ev": 1.887, "failures": [], "structure_from_the_learned_potential": {"cubic_cell_side_angstrom": 14.431, "positions_angstrom": {"Ge": [[4.139, 12.811, 12.343], [11.805, 1.79, 8.515], [11.351, 11.757, 12.412], [7.055, 5.133, 3.662], [9.567, 9.101, 11.269], [4.137, 3.07, 4.305], [6.043, 1.392, 11.925], [13.972, 5.182, 1.708], [10.46, 14.278, 0.269], [4.62, 11.635, 6.832], [0.028, 7.684, 10.069], [10.527, 14.045, 5.972], [2.854, 13.638, 5.362], [14.092, 1.735, 10.447], [7.184, 3.846, 10.72], [4.356, 6.045, 5.84], [1.238, 7.697, 6.792], [13.049, 7.095, 4.484], [12.934, 2.247, 1.658], [8.206, 7.18, 10.463], [13.774, 14.059, 4.287], [13.424, 12.494, 0.959], [2.507, 1.287, 11.306], [2.425, 11.173, 0.545], [14.137, 6.636, 13.247], [8.12, 11.487, 5.888], [12.951, 5.471, 7.66], [6.998, 10.215, 9.124], [9.727, 7.357, 2.658]], "Se": [[1.685, 2.726, 9.604], [6.833, 0.116, 1.649], [12.031, 1.428, 13.988], [7.415, 12.312, 2.16], [3.362, 2.621, 6.52], [6.535, 2.921, 4.313], [9.737, 13.488, 12.601], [8.471, 13.628, 4.883], [3.203, 5.222, 3.944], [13.564, 12.338, 13.041], [0.554, 3.365, 0.689], [11.822, 0.971, 4.518], [4.425, 10.431, 12.386], [9.806, 10.031, 5.056], [11.985, 2.82, 10.632], [4.021, 2.23, 12.832], [6.066, 11.08, 0.708], [9.759, 0.781, 7.904], [9.082, 5.025, 9.918], [12.644, 6.144, 9.895], [11.895, 12.178, 6.647], [12.132, 3.426, 6.796], [13.673, 4.854, 4.011], [13.456, 0.111, 8.84], [6.809, 7.44, 1.011], [6.371, 1.91, 9.611], [1.251, 5.195, 12.126], [6.414, 6.903, 5.09], [2.49, 11.341, 5.797], [6.387, 13.551, 12.434], [7.687, 10.562, 11.356], [8.232, 11.994, 8.173], [8.938, 1.155, 1.547], [0.838, 5.416, 7.192], [9.44, 5.282, 3.797], [4.642, 14.007, 6.894], [8.362, 9.19, 3.334], [0.063, 14.425, 2.006], [7.555, 8.045, 8.343], [11.699, 11.71, 10.049], [3.567, 7.983, 6.963], [9.049, 7.085, 0.377], [6.049, 10.533, 5.294], [0.496, 0.987, 12.504], [11.778, 7.159, 6.457], [7.661, 2.867, 12.834], [0.946, 0.578, 5.756], [3.735, 13.963, 3.161], [2.137, 6.717, 10.578], [0.291, 9.253, 8.338], [2.219, 9.896, 12.974], [4.673, 4.307, 7.478], [11.906, 8.291, 2.795], [6.381, 6.953, 11.964], [11.184, 12.426, 1.671], [13.24, 11.782, 4.74], [5.339, 5.335, 10.641], [3.209, 13.672, 10.333], [13.77, 8.673, 12.101], [0.437, 10.806, 1.866], [6.145, 5.254, 1.471], [4.17, 10.388, 1.986], [0.603, 8.404, 4.615], [11.673, 4.953, 1.036], [3.052, 1.729, 2.673], [2.87, 13.417, 14.281], [4.662, 10.677, 9.009], [11.093, 9.495, 9.513], [12.039, 5.436, 13.198], [10.524, 9.725, 13.361], [0.43, 7.223, 0.983]]}}, "structure_relaxed_by_dft": {"cubic_cell_side_angstrom": 14.534, "positions_angstrom": {"Ge": [[4.162, 12.894, 12.462], [11.986, 1.72, 8.557], [11.411, 11.806, 12.536], [7.022, 5.244, 3.671], [9.583, 9.161, 11.361], [4.045, 3.188, 4.264], [6.052, 1.37, 12.054], [14.013, 5.222, 1.692], [10.556, 14.357, 0.288], [4.714, 11.782, 6.879], [14.514, 7.697, 10.087], [10.706, 14.091, 5.96], [2.897, 13.788, 5.416], [14.211, 1.716, 10.576], [7.197, 3.864, 10.884], [4.326, 6.148, 5.847], [1.2, 7.781, 6.814], [13.106, 7.125, 4.527], [13.075, 2.224, 1.696], [8.228, 7.24, 10.552], [13.936, 14.158, 4.273], [13.538, 12.593, 0.973], [2.526, 1.29, 11.457], [2.462, 11.291, 0.615], [14.236, 6.679, 13.294], [8.252, 11.546, 5.927], [13.085, 5.443, 7.692], [7.069, 10.305, 9.164], [9.76, 7.39, 2.707]], "Se": [[1.712, 2.704, 9.723], [6.944, 0.032, 1.855], [12.133, 1.406, 14.131], [7.516, 12.28, 2.162], [3.279, 2.74, 6.483], [6.434, 2.993, 4.169], [9.828, 13.561, 12.724], [8.643, 13.667, 4.877], [3.162, 5.38, 3.931], [13.645, 12.357, 13.161], [0.544, 3.416, 0.692], [11.96, 0.936, 4.475], [4.381, 10.496, 12.456], [9.912, 10.072, 5.059], [12.08, 2.788, 10.67], [4.04, 2.208, 13.004], [6.125, 11.165, 0.647], [9.947, 0.727, 7.895], [9.102, 5.068, 10.101], [12.726, 6.118, 9.923], [12.144, 12.301, 6.671], [12.454, 3.319, 6.83], [13.721, 4.897, 4.003], [13.612, 0.041, 8.995], [6.9, 7.652, 1.015], [6.309, 1.96, 9.742], [1.263, 5.262, 12.174], [6.438, 6.966, 5.187], [2.6, 11.459, 5.807], [6.417, 13.638, 12.581], [7.718, 10.657, 11.415], [8.363, 12.051, 8.221], [9.019, 1.141, 1.519], [0.858, 5.48, 7.184], [9.424, 5.291, 3.792], [4.697, 14.158, 6.942], [8.398, 9.231, 3.382], [0.122, 14.532, 1.981], [7.575, 8.102, 8.414], [11.716, 11.779, 10.159], [3.528, 8.104, 6.954], [9.13, 7.138, 0.413], [6.149, 10.639, 5.367], [0.507, 0.99, 12.651], [11.853, 7.117, 6.518], [7.726, 2.799, 12.95], [0.953, 0.585, 5.801], [3.822, 14.22, 3.246], [2.103, 6.777, 10.594], [0.237, 9.308, 8.375], [2.194, 10.01, 13.148], [4.663, 4.371, 7.44], [11.939, 8.324, 2.861], [6.391, 7.062, 12.055], [11.299, 12.526, 1.706], [13.439, 11.872, 4.733], [5.353, 5.352, 10.844], [3.261, 13.807, 10.456], [13.811, 8.696, 12.121], [0.459, 10.953, 1.953], [6.121, 5.496, 1.488], [4.258, 10.451, 1.956], [0.539, 8.468, 4.641], [11.74, 5.023, 0.954], [2.916, 1.777, 2.699], [2.939, 13.52, 14.426], [4.745, 10.82, 9.053], [11.151, 9.557, 9.63], [12.227, 5.337, 13.206], [10.538, 9.781, 13.46], [0.39, 7.258, 0.949]]}}, "run_times": ["melt and quench on a learned NEP in LAMMPS, and an anneal on PET-MAD-S 1.6, 6 runs (100 atoms): 1,033 to 1,195 s each on 4 vCPUs (AMD EPYC).", "r²SCAN+rVV10 relaxation in VASP, 6 runs (100 atoms): 370 to 1,486 s each on 16 vCPUs (AMD EPYC, Intel Xeon).", "r²SCAN response to a field in VASP, 4 runs (100 atoms): 935 to 3,420 s each on 16 vCPUs (AMD EPYC, Intel Xeon).", "r²SCAN+rVV10 force constants in VASP, 4 runs (100 atoms): 425 to 513 s each on 16 vCPUs (AMD EPYC, Intel Xeon).", "r²SCAN+rVV10 elastic constants in VASP, 6 runs (100 atoms): 825 to 1,074 s each on 16 vCPUs (AMD EPYC, Intel Xeon).", "HSE06 levels in VASP, 4 runs (100 atoms): 151 to 190 s each on 16 vCPUs (Intel Xeon).", "r²SCAN optical spectrum in VASP, 4 runs (100 atoms): 423 to 475 s each on 16 vCPUs (Intel Xeon)."]}